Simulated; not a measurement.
{"material": "amorphous Hf₆₁Al₂₄Ti₁₀La₅ oxide", "family": "amorphous high-κ oxides", "design": {"base": "Hf", "second": "Al", "second_percent": 24, "third": "Ti", "third_percent": 10, "fourth": "La", "fourth_percent": 5, "nitrogen": 0}, "nominal_atomic_percent": {"Al": 8.41, "Hf": 21.37, "La": 1.75, "O": 64.97, "Ti": 3.5}, "method": "The learned potential PET-MAD-S 1.6 cooled 6 melts of about 99 atoms (starting temperature 3900 to 4500 K) at 86 to 99 K/ps, with its pressure corrected to DFT's, to 45% of their starting temperature, and then to 300 K in a few ps. r²SCAN+rVV10 then relaxed each glass's atoms and volume at 0 K. Springs kept the hot anions from pairing. So fast a quench leaves more disorder than a real glass has, and the composition may really crystallise or unmix. VASP then calculated the cells in r²SCAN+rVV10 at one k-point, without spin. A cell counts as relaxed if no force is over 0.15 eV/Å. A learned potential proposes how the ions follow a strain or a field, and directions in which it slides are pinned. That can leave one cell's modulus a fifth too high. The moduli are Voigt's averages, an upper bound. Neighbours are counted within 1.32 times the cation's usual distance to its three nearest anions, and their means are over the cations. The mean bond length averages each kind of bond's median. The formation energy is from the elements' crystals and molecules, whose runs had their own cutoff and k-meshes, with no correction. The electrons' responses are plain r²SCAN's. The spectrum is of independent electrons on a finer mesh, with the empty bands raised by HSE06's shift. Tauc's line is fitted where α is 30,000 to 200,000 per cm, and no gap is given where it ends well below the cells' lowest transitions. The index is at 633 nm, from ε∞ in a finite field, with that spectrum's dispersion.", "check_against_measurements": {"summary": "Against measurements on dense films and bulk glasses of oxides and oxynitrides, this method's mean error, and its root-mean-square error in a change, were: density 1% low and 5% (45 cases); Young's modulus 18% low and 21% (29 cases); index 1% high and 3% (34 cases); dielectric constant κ 3% low and 37% (76 cases); Tauc gap 13% low and 23% (31 cases, and 1 with no value). Over amorphous materials of all sorts, they were 1% high and 2% for 50 bond lengths, and 1% high and 13% for 53 coordination numbers. No formation energy or thermal conductivity was compared.", "properties": {"density": {"bar": "met", "least_change_taken_as_resolved": "12%"}, "Young's modulus": {"bar": "missed, with an error in a change of 21% (23% among films), against a bar of 11% and 64% for predicting no change", "least_change_taken_as_resolved": "26%"}, "refractive index": {"bar": "missed, with an error in a change of 4.1% among films, against a bar of 3.5% and 19% for predicting no change", "least_change_taken_as_resolved": "7%"}, "dielectric constant κ": {"bar": "missed, with an error in a change of 37% (45% among films), against a bar of 15% and 90% for predicting no change", "least_change_taken_as_resolved": "57%"}, "Tauc gap": {"bar": "missed, with an error in a change of 23%, against a bar of 9% and 39% for predicting no change", "least_change_taken_as_resolved": "26%"}, "mean bond length": {"bar": "missed, with an error in a change of 2.7% among films, against a bar of 2% and 22% for predicting no change", "least_change_taken_as_resolved": "4%"}, "mean coordination number": {"bar": "missed, with an error in a change of 13% (15% among films), against a bar of 10% and 69% for predicting no change", "least_change_taken_as_resolved": "17%"}}}, "density_g_per_cm3": {"mean": 7.515, "standard_error": 0.124, "cells": 6}, "youngs_modulus_gpa": {"mean": 147.016, "standard_error": 3.307, "cells": 6}, "refractive_index": {"mean": 2.026, "standard_error": 0.009, "cells": 4}, "static_dielectric_constant": {"mean": 16.922, "standard_error": 1.024, "cells": 4}, "tauc_gap_ev": {"mean": 4.491, "standard_error": 0.104, "cells": 4}, "mean_coordination": {"mean": 5.952, "standard_error": 0.094, "cells": 6}, "mean_bond_length_angstrom": {"mean": 2.06, "standard_error": 0.01, "cells": 6}, "formation_energy_ev_per_atom": {"mean": -3.58, "standard_error": 0.007, "cells": 6}, "reuss_lower_bound_on_youngs_modulus_gpa": 136.155, "neighbours": {"Al": {"O": {"number": 4.62, "median_distance_angstrom": 1.813}}, "Hf": {"O": {"number": 6.465, "median_distance_angstrom": 2.107}}, "La": {"O": {"number": 7.7, "median_distance_angstrom": 2.507}}, "O": {"Al": {"number": 0.598, "median_distance_angstrom": 1.813}, "Hf": {"number": 2.127, "median_distance_angstrom": 2.107}, "La": {"number": 0.199, "median_distance_angstrom": 2.507}, "Ti": {"number": 0.282, "median_distance_angstrom": 1.912}}, "Ti": {"O": {"number": 5.19, "median_distance_angstrom": 1.912}}}, "spectrum": {"note": "Near and below the gap it includes the defect states that so fast a quench leaves.", "photon_energy_ev": [3.5, 4.0, 4.5, 5.0, 5.5, 6.0, 6.5, 7.0, 7.5], "epsilon_2": [0.0, 0.0, 0.004, 0.101, 0.536, 1.03, 1.527, 2.311, 3.383]}, "notes_on_the_results": {"remarks": ["HSE06's highest filled and lowest empty levels at Γ, which may be a defect's, lie 4.72, 4.41, 4.44, 4.79 eV apart in the cells. It puts the six levels on each side of the gap 1.25 eV further apart, on average, than r²SCAN does.", "Tauc's line is fitted to the cells' mean r²SCAN spectrum of independent electrons, raised by that much, where α is 30,000 to 200,000 cm⁻¹. α first reaches 10,000 cm⁻¹ at 5.00 eV and 100,000 cm⁻¹ at 5.80 eV.", "The cells' own indices are 2.032, 2.015, 2.008, 2.048, and those cells' mean density is 7.474 g/cm³."]}, "run_times": ["melt and quench on the learned potential PET-MAD-S 1.6 (with VASP's single points, to correct its pressure), 6 runs (97 to 100 atoms): 6,527 to 8,247 s each on 4 vCPUs (AMD EPYC).", "r²SCAN+rVV10 relaxation in VASP, 6 runs (97 to 100 atoms): 315 to 2,841 s each on 16 vCPUs (AMD EPYC, Intel Xeon).", "r²SCAN response to a field in VASP, 4 runs (97 to 100 atoms): 1,223 to 2,895 s each on 16 vCPUs (AMD EPYC, Intel Xeon).", "r²SCAN+rVV10 force constants in VASP, 4 runs (97 to 100 atoms): 712 to 1,027 s each on 16 vCPUs (AMD EPYC, Intel Xeon).", "r²SCAN+rVV10 elastic constants in VASP, 6 runs (97 to 100 atoms): 1,175 to 1,770 s each on 16 vCPUs (AMD EPYC, Intel Xeon).", "HSE06 levels in VASP, 4 runs (97 to 100 atoms): 216 to 404 s each on 16 vCPUs (AMD EPYC, Intel Xeon).", "r²SCAN optical spectrum in VASP, 4 runs (97 to 100 atoms): 518 to 1,348 s each on 16 vCPUs (AMD EPYC, Intel Xeon)."]}